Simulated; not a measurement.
{"formula": "FePSe", "space_group": "P2_1/c", "property": "surface energy and band edges", "of": {"face": "(1 0 0)", "termination": "Se, with Fe at 0.39 Å beneath it as cut"}, "method": {"name": "r²SCAN on a slab, with HSE06 for the band edges that are marked so", "program": "dft", "known_error": "In our tests on ten faces, ionisation energies were on average 0.4 eV off in HSE06 and 0.8 in r²SCAN, and up to 1.1 and 1.7 too low (MgO), and seven faces' affinities 0.3 and 0.4 eV off on average, and up to 0.9 and 1.2; the surface energy is untested."}, "notes": ["The slab has no spin, so any moment that Fe would take up at the face is left out.", "The band edges given are the crystal's own.", "The surface stress is rough: in our test on one face of a metal, it went from 0.8 to 1.9 N/m with the mesh and the thickness.", "The cut breaks 12.2 Fe–Se (2.31 Å) and 6.1 Fe–Fe (2.88 Å) bonds per nm², for the two new faces together.", "The slab is bare and stoichiometric. A learned potential (PET-OMat) chose its cut and starting positions, from which r²SCAN relaxed it, with its middle held. A reconstruction may have been missed."], "caution": "Some of these results are doubtful; see the notes after them.", "values": {"surface_energy_J_per_m2": 0.56, "ionisation_energy_eV": 5.21, "electron_affinity_eV": 4.92, "ionisation_energy_hse06_eV": 6.03, "electron_affinity_hse06_eV": 5.08, "work_function_eV": 4.88, "gap_at_face_eV": 0.0, "tensile_surface_stress_averaged_over_directions_N_per_m": 1.0, "outer_atoms_move_out_from_slab_middle_A": {"Se": 0.01}}, "structure": {"cell": {"a": 5.71, "b": 5.684, "c": 5.768, "beta": 112.29}, "sites": [["Fe", "4e", 0.2356, 0.0077, 0.2131], ["P", "4e", 0.3578, 0.1329, 0.6202], ["Se", "4e", 0.1619, 0.6273, 0.3163]], "relaxed_in": "r²SCAN", "starting_structure": "a calculated one from the Materials Project", "slab": {"atoms": 36, "thickness_A": 15.9, "surface_cell": {"a": 5.68, "b": 5.77, "gamma": 90.0}}}, "ground_state": {"method": "r²SCAN", "program": "dft", "energy_above_hull_meV_per_atom": 124, "magnetic_order": "none"}, "notes_on_the_results": {"notes": ["The surface energy isn't converged with thickness: a thinner slab gives 0.7 J/m².", "The face has states of its own at the Fermi level. Moments or a larger reconstruction could open a gap and lower the energy.", "The band edges in HSE06 rest on its gap for the crystal, of 0.95 eV. If this gap lies between the filled and the empty d levels of Fe, HSE06 may overstate it, since in pyrite it sets such levels over 1 eV farther apart than GW does (Zhang and Jiang, 2021, Front. Chem. 9, 747972).", "HSE06 was run on a mesh that is coarse for a slab with no gap, so its band edges are less sure.", "The remaining notes are on the crystal's structure and ground state.", "Another structure of this formula, one from OQMD in space group P2_1/c too but with its atoms arranged differently, lies 121 meV per atom below the crystal.", "In the search of magnetic orders, one start lost its moments as it relaxed, and ended about 121 meV per atom below the ground state that is given, in another structure. So the crystal has a lower form.", "In r²SCAN, a gap as narrow as this crystal's is often half the real one, or less."]}, "run_times": {"this_property": ["The learned potential PET-OMat, first guess at the structure, which DFT may not use (12 atoms): 8 s on 4 vCPUs (Intel Xeon).", "The learned potential PET-OMat, screening and relaxations of candidate slabs, 3 runs (at most 128 atoms): from 30 s (1 face) to 4.6 min (14 faces) on 16 vCPUs (AMD EPYC), summing to 6.0 min.", "r²SCAN relaxation in a fixed cell, 9 runs (cell with vacuum): from 17 s (24 atoms, 16 k-points, 6 steps) to 78 s (36 atoms, 49 k-points, 7 steps) on 16 vCPUs (AMD EPYC), summing to 5.5 min.", "r²SCAN single point, 10 runs: from 12 s (24 atoms, 16 k-points, cell with vacuum) to 78 s (36 atoms, 100 k-points, cell with vacuum) on 16 vCPUs (AMD EPYC), summing to 6.3 min.", "r²SCAN single point, 2 runs (24 atoms, 16 k-points, cell with vacuum): 22 to 27 s each on 4 vCPUs (AMD EPYC).", "HSE06 single point with band energies (12 atoms, 96 k-points, bands at 3 k-points): 29 s on 16 vCPUs (AMD EPYC).", "HSE06 single point (12 atoms, 96 k-points): 51 s on 16 vCPUs (AMD EPYC).", "r²SCAN single point with band energies, 2 runs (12 atoms, bands at 1 k-point): 10 s (96 k-points) and 13 s (5×5×5 k-mesh) on 4 vCPUs (AMD EPYC).", "HSE06 single point, 3 runs (24 atoms, 16 k-points, cell with vacuum): 82 to 97 s each on 16 vCPUs (AMD EPYC), summing to 4.5 min.", "Together these used 6.4 vCPU-hours.", "These runs were for 3 cuts of its faces together."]}}